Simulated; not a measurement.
{"formula": "CaV2O6·4H2O", "space_group": "P-1", "property": "surface energy and band edges", "of": {"face": "(0 0 1)", "termination": "H, with H at 0.11 Å and O at 0.35 Å beneath it as cut"}, "method": {"name": "r²SCAN on a slab, with HSE06 for the band edges that are marked so", "program": "dft", "known_error": "In our tests on ten faces, ionisation energies were on average 0.4 eV off in HSE06 and 0.8 in r²SCAN, and up to 1.1 and 1.7 too low (MgO), and seven faces' affinities 0.3 and 0.4 eV off on average, and up to 0.9 and 1.2; the surface energy is untested."}, "notes": ["The band edges are the crystal's own, and leave out the face's states in the gap.", "The cut breaks 7.6 V–O (2.02 to 2.26 Å) and 3.8 O–H (0.98 Å) bonds per nm², for the two new faces together.", "The slab is bare and stoichiometric. A learned potential (PET-OMat) chose its cut and starting positions, from which r²SCAN relaxed it, with its middle held. A reconstruction may have been missed.", "The remaining notes are on the crystal's structure and ground state.", "In our tests on thirteen oxides of pentavalent V, the gap in r²SCAN was from 13% narrower than the measured one to 30% wider, and more often wider."], "caution": "Some of these results are doubtful; see the notes after them.", "values": {"surface_energy_J_per_m2": 0.34, "ionisation_energy_eV": 8.69, "electron_affinity_eV": 5.34, "ionisation_energy_hse06_eV": 9.46, "electron_affinity_hse06_eV": 4.88, "gap_at_face_eV": 2.93, "filled_surface_states_above_valence_top_eV": 0.42, "tensile_surface_stress_averaged_over_directions_N_per_m": -0.2, "outer_atoms_move_out_from_slab_middle_A": {"H": 0.06}}, "structure": {"cell": {"a": 6.855, "b": 8.402, "c": 8.684, "alpha": 66.19, "beta": 78.64, "gamma": 65.87}, "sites": [["Ca", "2i", 0.1518, 0.3388, 0.3493], ["V", "2i", 0.1054, 0.1191, 0.8309], ["V", "2i", 0.3629, 0.9376, 0.1694], ["O", "2i", 0.0162, 0.6646, 0.1822], ["O", "2i", 0.0791, 1.0059, 0.1156], ["O", "2i", 0.1197, 0.6834, 0.779], ["O", "2i", 0.182, 0.1259, 0.636], ["O", "2i", 0.2122, 0.5152, 0.5085], ["O", "2i", 0.3065, 0.0297, 0.316], ["O", "2i", 0.2992, 0.3821, 0.064], ["O", "2i", 0.3772, 0.0133, 0.9164], ["O", "2i", 0.4513, 0.71, 0.264], ["O", "2i", 0.4586, 0.7857, 0.6159], ["H", "2i", 0.0483, 0.7883, 0.8183], ["H", "2i", 0.2479, 0.7048, 0.7152], ["H", "2i", 0.2295, 0.4909, 0.9664], ["H", "2i", 0.2832, 0.5941, 0.4219], ["H", "2i", 0.3185, 0.4325, 0.5949], ["H", "2i", 0.4324, 0.3129, 0.0199], ["H", "2i", 0.4174, 0.8507, 0.4973], ["H", "2i", 0.3967, 0.8939, 0.6514]], "relaxed_in": "r²SCAN", "starting_structure": "a measured one from the Crystallography Open Database", "slab": {"atoms": 126, "thickness_A": 23.8, "surface_cell": {"a": 6.85, "b": 8.4, "gamma": 114.0}}}, "ground_state": {"method": "r²SCAN", "program": "dft", "energy_above_hull_meV_per_atom": 4, "magnetic_order": "none"}, "notes_on_the_results": {"notes": ["Relaxing forms new O–H bonds of 0.97 Å in place of severed ones.", "It moves H atoms by up to 2.1 Å, so the values are of a face that has rearranged, and may no longer end as it was cut."]}, "run_times": {"this_property": ["The learned potential PET-OMat, first guess at the structure, which DFT may not use (42 atoms): 13 s on 4 vCPUs (Intel Xeon).", "The learned potential PET-OMat, screening and relaxations of candidate slabs, 4 runs: from 6.6 min (at most 128 atoms, 1 face) to 28 min (at most 128 atoms, 13 faces) on 16 vCPUs (AMD EPYC), summing to 63 min.", "r²SCAN relaxation in a fixed cell, 7 runs (6 k-points, cell with vacuum): from 30 s (84 atoms, 7 steps) to 1.7 min (126 atoms, 8 steps) on 16 vCPUs, summing to 6.5 min.", "r²SCAN single point, 13 runs: from 6 s (42 atoms, 36 k-points) to 57 s (126 atoms, 9 k-points, cell with vacuum) on 16 vCPUs, summing to 4.4 min.", "r²SCAN single point with band energies, 5 runs: from 6 s (42 atoms, 18 k-points, bands at 1 k-point) to 62 s (126 atoms, 9 k-points, bands at 17 k-points, cell with vacuum) on 16 vCPUs (AMD EPYC), summing to 3.0 min.", "HSE06 single point with band energies (42 atoms, 18 k-points, bands at 3 k-points): 26 s on 16 vCPUs (AMD EPYC).", "HSE06 single point, 3 runs (84 atoms, 4 k-points, cell with vacuum): 49 to 68 s each on 16 vCPUs (AMD EPYC), summing to 3.0 min.", "Together these used 21 vCPU-hours.", "These runs were for 4 cuts of its faces together."]}}